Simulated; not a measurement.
{"title": "The residual resistivity of Ta (bcc) with Zn on sites of Ta, 6.0 for each 100 of all its sites", "composition, at.%": {"Ta": 94.0, "Zn": 6.0}, "the perfect crystal": "Ta (bcc), Im-3m (229)", "series": ["The residual resistivity of Ta (bcc) with Zn on sites of Ta", "The residual resistivity of Ta (bcc) with defects, about 6 for each 100 of all the crystal's sites", "The residual resistivity of metals with Zn on sites of the host, about 6 for each 100 of all the crystal's sites"], "method": "The Kubo–Greenwood formula, summed by our own script on the levels and velocities of plane-wave PAW DFT in VASP 6.6.1, in r²SCAN, PBEsol and LDA, all on structures that PBEsol relaxed at 400 eV on 2×2×2 k-points. Each method has one self-consistent run on each cell, on 8 other inequivalent k-points, at 400 eV, with a Gaussian smearing of 0.1 eV and the PBE PAW datasets Zn and Ta. The runs have no spin, and no moments were tried. A periodic cell conducts perfectly by itself, so each one's conductivity, as a mean over directions, was summed with an added scattering rate η of 0.1 to 0.5 eV (a Lorentzian's half width), and fitted to 1/(ρ + aη) + cη. The result is the cells' mean ρ, and the extrapolation is our own. The atoms are at rest, so it leaves out phonons, as well as grain boundaries, surfaces, spin–orbit coupling and localisation beyond the cell.", "structures found by": "Three supercells of different shapes each had 200 Ta sites. In each, 12 random Ta atoms were replaced by Zn. Each cell was shaken and relaxed on the learned potential PET-MAD, and PBEsol then relaxed its atoms and its cell. The disorder is frozen in, and wasn't annealed. We didn't calculate whether the crystal would hold so much, or would hold it in this form, so a real film may instead have other defects, clusters or a second phase.", "our tests": "We compared about 680 of our results with about 3 defects for each 100 sites, in PBEsol, with the dilute limit by another method and program, which they needn't match exactly. In hosts with ample carriers, about 530 defects with no spin gave a median of 0.99 times that limit, with four fifths between 0.78 and 1.22 times, and all between 0.3 and 2.5. Another 70 weak scatterers, whose limit is under 5 µΩ·cm, gave 0.8 to 2.3 times, and 34 that were run with spin 0.2 to 1.9. In semimetals and other hosts with few carriers, 46 gave 0.1 to 3.3 times. That leaves out the cases that we call unresolved and ten whose guests lay in another place, and no larger amount was compared. The functionals share these errors, so their spread is no bound on them.", "lab check": "This method narrowly passed its lab check on crystals. r²SCAN (or PBEsol, for three with moments) was off by a factor of 1.32 on average, where our limit for passing is 1.35, against the measured residual resistivities of 21 crystals with 2 to 26% of vacancies or solutes. It gave 0.6 to 1.3 times the measured value, but 3.5 times for one nitride whose perfect crystal is unstable. It put in the right order all ten pairs that differ only in amount, and whose measured values differ by over 20%. None had interstitials or exchanged atoms, and none was of NiAl, TiN, Ru, Mo, Rh or Ir.", "results": {"r²SCAN": {"the residual resistivity, in µΩ·cm": 30.7, "the same from each cell alone, µΩ·cm": [31.8, 29.0, 31.3], "the same from η of 0.2 to 0.6 eV, µΩ·cm": 31.3, "the same for the perfect crystal, which should give zero, µΩ·cm": 0.0, "states at the Fermi level, per eV and atom": 1.1, "the perfect crystal's states there": 1.2}, "PBEsol": {"the residual resistivity, in µΩ·cm": 29.4, "the same from each cell alone, µΩ·cm": [31.0, 27.9, 29.2], "the same from η of 0.2 to 0.6 eV, µΩ·cm": 30.1, "the same for the perfect crystal, which should give zero, µΩ·cm": 0.0, "states at the Fermi level, per eV and atom": 1.1, "the perfect crystal's states there": 1.3}, "LDA": {"the residual resistivity, in µΩ·cm": 28.9, "the same from each cell alone, µΩ·cm": [30.9, 27.6, 28.1], "the same from η of 0.2 to 0.6 eV, µΩ·cm": 29.6, "the same for the perfect crystal, which should give zero, µΩ·cm": 0.0, "states at the Fermi level, per eV and atom": 1.1, "the perfect crystal's states there": 1.3}}, "the methods' range, as % of their mean": 6, "the resistivity over the number of defects for each 100 of all the sites, µΩ·cm": {"r²SCAN": 5.1, "PBEsol": 4.9, "LDA": 4.8}, "each element's rough share of the states at the Fermi level within the atoms' spheres, in r²SCAN, %": {"Ta": 99, "Zn": 1}, "the relaxed cells, in PBEsol": {"density, g/cm³": 16.7, "the perfect crystal's density, g/cm³": 17.1, "swelling over the perfect crystal with as many sites, % by volume (unsure by 0.5 points or more)": -1.1, "the largest principal strain of any cell against the perfect crystal, at equal volumes, % (unsure by up to 2 points)": 0.4, "rms move of the atoms from their sites, Å": 0.04, "shortest and typical distance from an atom of the first element to the nearest of the second, Å": {"Zn–Zn": [2.71, 3.64], "Zn–Ta": [2.74, 2.8], "Ta–Ta": [2.75, 2.8]}}, "the first cell": {"vectors, Å": [[-3.25, -6.519, -13.049], [3.26, -13.049, 6.528], [-14.665, -1.627, 4.902]], "atoms, Å": [["Zn", -4.88, -17.95, -4.88], ["Zn", -8.13, -17.94, 1.65], ["Zn", -1.6, -14.66, -1.6], ["Zn", -0.02, -13.08, -0.02], ["Zn", -9.77, -9.91, 0.01], ["Zn", -9.79, -6.39, 0.01], ["Zn", -9.76, -13.06, 6.52], ["Zn", -1.64, -4.89, -1.79], ["Zn", 0.0, -9.77, 3.25], ["Zn", -4.93, -8.17, 4.91], ["Zn", -1.66, -4.89, 1.77], ["Zn", -11.38, -4.89, 4.9], ["Ta", -9.76, -19.58, -3.25], ["Ta", -8.15, -17.94, -4.91], ["Ta", -6.5, -16.31, -6.53], ["Ta", -6.51, -19.57, -3.23], ["Ta", -3.25, -16.3, -6.5], ["Ta", -1.6, -14.69, -8.16], ["Ta", -1.63, -17.93, -4.9], ["Ta", -14.68, -14.69, -4.9], ["Ta", -13.01, -13.04, -6.52], ["Ta", -14.68, -17.95, -1.63], ["Ta", -13.05, -16.33, -3.26], ["Ta", -11.4, -14.7, -4.9], ["Ta", -9.81, -13.04, -6.52], ["Ta", -8.13, -11.42, -8.14], ["Ta", -6.54, -9.76, -9.75], ["Ta", -4.88, -8.16, -11.41], ["Ta", -13.01, -19.59, 0.01], ["Ta", -11.4, -17.93, -1.64], ["Ta", -9.76, -16.31, -3.26], ["Ta", -8.14, -14.69, -4.9], ["Ta", -6.51, -13.06, -6.52], ["Ta", -4.89, -11.44, -8.16], ["Ta", -3.23, -9.76, -9.78], ["Ta", -8.14, -17.94, -1.63], ["Ta", -6.51, -16.31, -3.24], ["Ta", -4.89, -14.69, -4.89], ["Ta", -3.25, -13.07, -6.52], ["Ta", -1.63, -11.44, -8.17], ["Ta", -4.88, -17.94, -1.62], ["Ta", -3.24, -16.31, -3.24], ["Ta", -1.62, -14.68, -4.89], ["Ta", -0.01, -16.32, -3.27], ["Ta", -16.3, -9.8, -6.52], ["Ta", -14.67, -8.15, -8.16], ["Ta", -14.67, -11.41, -4.89], ["Ta", -13.01, -9.75, -6.5], ["Ta", -11.4, -8.15, -8.14], ["Ta", -14.66, -14.68, -1.6], ["Ta", -13.05, -13.05, -3.28], ["Ta", -11.41, -11.42, -4.88], ["Ta", -9.78, -9.79, -6.52], ["Ta", -8.14, -8.14, -8.14], ["Ta", -6.49, -6.54, -9.77], ["Ta", -13.03, -16.31, 0.03], ["Ta", -11.41, -14.68, -1.63], ["Ta", -9.77, -13.06, -3.27], ["Ta", -8.14, -11.42, -4.88], ["Ta", -6.52, -9.8, -6.51], ["Ta", -4.88, -8.17, -8.14], ["Ta", -3.26, -6.52, -9.79], ["Ta", -11.41, -17.95, 1.64], ["Ta", -9.78, -16.32, 0.01], ["Ta", -8.16, -14.68, -1.61], ["Ta", -6.49, -13.07, -3.27], ["Ta", -4.88, -11.4, -4.87], ["Ta", -3.25, -9.8, -6.53], ["Ta", -16.28, -9.77, -3.26], ["Ta", -6.5, -16.3, -0.02], ["Ta", -4.86, -14.67, -1.62], ["Ta", -3.26, -13.04, -3.25], ["Ta", -1.63, -11.43, -4.87], ["Ta", -3.27, -16.32, 0.01], ["Ta", 0.0, -13.04, -3.26], ["Ta", 0.02, -16.32, 0.03], ["Ta", -14.65, -8.15, -4.88], ["Ta", -13.04, -6.53, -6.51], ["Ta", -14.65, -11.41, -1.6], ["Ta", -13.02, -9.77, -3.26], ["Ta", -11.38, -8.14, -4.84], ["Ta", -9.76, -6.52, -6.55], ["Ta", -13.03, -13.05, 0.03], ["Ta", -11.42, -11.45, -1.64], ["Ta", -9.77, -9.79, -3.23], ["Ta", -8.16, -8.15, -4.85], ["Ta", -6.53, -6.5, -6.52], ["Ta", -4.88, -4.89, -8.15], ["Ta", -13.04, -16.33, 3.26], ["Ta", -11.42, -14.68, 1.66], ["Ta", -9.77, -13.06, 0.0], ["Ta", -8.11, -11.45, -1.65], ["Ta", -6.53, -9.78, -3.22], ["Ta", -4.9, -8.16, -4.89], ["Ta", -3.25, -6.52, -6.52], ["Ta", -9.8, -16.28, 3.27], ["Ta", -8.14, -14.66, 1.65], ["Ta", -6.51, -13.05, 0.01], ["Ta", -4.87, -11.41, -1.61], ["Ta", -3.26, -9.77, -3.25], ["Ta", -1.63, -8.15, -4.89], ["Ta", -6.5, -16.29, 3.27], ["Ta", -4.86, -14.67, 1.64], ["Ta", -3.25, -13.04, 0.02], ["Ta", -1.63, -11.39, -1.61], ["Ta", -14.64, -11.41, 1.64], ["Ta", -1.63, -14.66, 1.64], ["Ta", 1.64, -14.67, 1.62], ["Ta", -16.27, -6.5, -3.26], ["Ta", -14.63, -8.15, -1.6], ["Ta", -13.02, -6.52, -3.23], ["Ta", -12.99, -9.79, 0.01], ["Ta", -11.34, -8.14, -1.58], ["Ta", -9.76, -6.53, -3.23], ["Ta", -8.16, -4.89, -4.86], ["Ta", -13.05, -13.04, 3.31], ["Ta", -11.41, -11.43, 1.68], ["Ta", -8.17, -8.14, -1.56], ["Ta", -6.53, -6.52, -3.24], ["Ta", -4.88, -4.88, -4.9], ["Ta", -11.41, -14.69, 4.89], ["Ta", -9.78, -13.07, 3.28], ["Ta", -8.14, -11.44, 1.67], ["Ta", -6.53, -9.79, 0.03], ["Ta", -4.89, -8.14, -1.63], ["Ta", -3.28, -6.54, -3.29], ["Ta", -1.62, -4.88, -4.89], ["Ta", -9.78, -16.29, 6.53], ["Ta", -8.12, -14.69, 4.91], ["Ta", -6.5, -13.04, 3.28], ["Ta", -4.87, -11.39, 1.65], ["Ta", -3.23, -9.75, 0.02], ["Ta", -1.62, -8.12, -1.63], ["Ta", -4.88, -14.69, 4.91], ["Ta", -3.24, -13.01, 3.26], ["Ta", -1.62, -11.41, 1.61], ["Ta", 0.01, -9.73, 0.0], ["Ta", -1.61, -14.66, 4.89], ["Ta", 0.01, -13.05, 3.25], ["Ta", 1.61, -11.4, 1.62], ["Ta", -14.66, -4.87, -1.62], ["Ta", -14.6, -8.16, 1.6], ["Ta", -13.0, -6.5, 0.01], ["Ta", -11.42, -4.83, -1.65], ["Ta", -13.03, -9.75, 3.28], ["Ta", -11.37, -8.14, 1.6], ["Ta", -8.13, -4.86, -1.63], ["Ta", -6.51, -3.25, -3.27], ["Ta", -11.41, -11.42, 4.9], ["Ta", -9.78, -9.77, 3.27], ["Ta", -8.18, -8.14, 1.59], ["Ta", -6.49, -6.5, 0.02], ["Ta", -4.88, -4.89, -1.64], ["Ta", -3.28, -3.24, -3.32], ["Ta", -11.42, -14.67, 8.16], ["Ta", -8.14, -11.41, 4.88], ["Ta", -6.55, -9.78, 3.23], ["Ta", -4.9, -8.14, 1.62], ["Ta", -3.2, -6.46, -0.01], ["Ta", -8.13, -14.69, 8.18], ["Ta", -6.49, -13.01, 6.53], ["Ta", -4.87, -11.41, 4.9], ["Ta", -3.26, -9.76, 3.27], ["Ta", -1.64, -8.14, 1.63], ["Ta", -0.05, -6.42, -0.01], ["Ta", -3.24, -13.05, 6.52], ["Ta", -1.62, -11.41, 4.87], ["Ta", 0.02, -13.07, 6.54], ["Ta", 1.61, -11.41, 4.86], ["Ta", -14.62, -4.85, 1.63], ["Ta", -13.02, -6.5, 3.24], ["Ta", -11.43, -4.84, 1.66], ["Ta", -9.78, -3.27, 0.01], ["Ta", -13.05, -9.76, 6.52], ["Ta", -11.45, -8.14, 4.86], ["Ta", -9.74, -6.52, 3.26], ["Ta", -8.14, -4.86, 1.64], ["Ta", -6.46, -3.25, 0.01], ["Ta", -11.39, -11.41, 8.15], ["Ta", -9.78, -9.77, 6.53], ["Ta", -8.16, -8.16, 4.86], ["Ta", -6.54, -6.51, 3.25], ["Ta", -4.87, -4.91, 1.64], ["Ta", -3.22, -3.3, -0.01], ["Ta", -1.63, -1.63, -1.66], ["Ta", -9.79, -13.07, 9.8], ["Ta", -8.15, -11.43, 8.16], ["Ta", -6.54, -9.8, 6.53], ["Ta", -3.28, -6.56, 3.28], ["Ta", -0.11, -3.31, 0.0], ["Ta", -1.6, -8.16, 4.9], ["Ta", 0.0, -6.54, 3.28], ["Ta", -13.05, -3.25, 3.28], ["Ta", -13.05, -6.53, 6.54], ["Ta", -9.76, -3.25, 3.28], ["Ta", -8.13, -1.63, 1.62], ["Ta", -8.14, -4.89, 4.89], ["Ta", -6.5, -3.25, 3.27], ["Ta", -4.87, -1.64, 1.64], ["Ta", -0.02, -0.04, -0.01]]}, "run_times": ["relaxations with the learned potential PET-MAD, and not DFT, 4 runs (200 atoms): 17 to 104 s each on 4 vCPUs (AMD EPYC, Intel Xeon).", "PBEsol relaxation, in VASP, 5 runs (200 atoms): 259 to 3,205 s each on 32 vCPUs (AMD EPYC, Intel Xeon).", "r²SCAN single point with optical matrix elements, in VASP, 6 runs (200 atoms): 3,537 to 5,730 s each on 32 vCPUs (AMD EPYC, Intel Xeon).", "PBEsol single point with optical matrix elements, in VASP, 6 runs (200 atoms): 925 to 3,915 s each on 32 vCPUs (AMD EPYC, Intel Xeon).", "LDA single point with optical matrix elements, in VASP, 6 runs (200 atoms): 1,363 to 2,639 s each on 32 vCPUs (AMD EPYC, Intel Xeon)."]}